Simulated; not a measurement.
{"formula": "Mg2Zr2Ir3", "space_group": "R-3m", "property": "electric field gradients and quadrupole couplings", "method": {"name": "r²SCAN", "program": "dft", "known_error": "These runs use's own PAW data, which differ from the ground state's."}, "notes": ["The gradients are for atoms at rest. Vzz is the tensor's principal value of largest size. A coupling is the size of eQVzz/h, for the isotope's tabulated quadrupole moment Q (Stone, IAEA, INDC(NDS)-0833, 2021). A site's number counts its element's sites in the structure's order.", "Spin–orbit coupling is left out, which can move the gradients at and beside Ir. In our tests it moved some heavy elements' by next to nothing, and Bi's in Bi₂Se₃ by over half."], "caution": "Some of these results are doubtful; see the notes after them.", "structure": {"cell": {"a": 4.581, "c": 21.319}, "sites": [["Mg", "6c", 0, 0, 0.1316], ["Zr", "6c", 0, 0, 0.3839], ["Ir", "3a", 0, 0, 0], ["Ir", "6c", 0, 0, 0.2576]], "relaxed_in": "r²SCAN", "starting_structure": "a calculated one from the Alexandria database"}, "values": {"sites": {"Mg": {"Vzz_1e21_V_per_m2": -1.6, "asymmetry": 0.0, "isotope": "25Mg", "quadrupole_coupling_size_MHz": 7.7, "highest_NQR_line_MHz": 2.31}, "Zr": {"Vzz_1e21_V_per_m2": 8.84, "asymmetry": 0.0, "isotope": "91Zr", "quadrupole_coupling_size_MHz": 37.6, "highest_NQR_line_MHz": 11.3}, "Ir1": {"Vzz_1e21_V_per_m2": -7.51, "asymmetry": 0.0, "Vzz_axis": "along c (towards a neighbouring Mg)", "isotope": "191Ir", "quadrupole_coupling_size_MHz": 148, "highest_NQR_line_MHz": 74.1}, "Ir2": {"Vzz_1e21_V_per_m2": 11.2, "asymmetry": 0.0, "Vzz_axis": "along c (along its bonds to Mg and Zr)", "isotope": "191Ir", "quadrupole_coupling_size_MHz": 220, "highest_NQR_line_MHz": 110}}}, "ground_state": {"method": "r²SCAN", "program": "dft", "energy_above_hull_meV_per_atom": 51, "magnetic_order": "none"}, "notes_on_the_results": {"notes": ["By Löwdin's projections in the DFT code, Ir1's d orbitals hold 8.16 electrons, and dxy + dx²−y² − (dxz + dyz)/2 − dz² is −0.13, with z along the axis of Vzz; Ir2's d orbitals hold 8.30 electrons, and dxy + dx²−y² − (dxz + dyz)/2 − dz² is −0.02, with z along the axis of Vzz. These counts move charge from anions to cations, so they compare only between sites with like neighbours, and to about 0.03 electron. A positive imbalance makes Vzz more positive, but uneven p orbitals, which aren't counted, often outweigh it.", "The gradient at Ir1 and Ir2 is less sure than the known error says.", "At Mg and Zr, a coarser mesh of k-points may change the gradient by up to a quarter, or by 0.04 × 10²¹ V/m² where it is small."]}, "run_times": {"this_property": ["r²SCAN single point with electric field gradients (7 atoms, 4,000 k-points): 2.4 min on 4 vCPUs (Intel Xeon).", "r²SCAN single point with electric field gradients on a coarser k-mesh as a check (7 atoms, 1,372 k-points): 77 s on 4 vCPUs (Intel Xeon).", "r²SCAN single point (7 atoms, 864 k-points): 9 s on 4 vCPUs (AMD EPYC).", "Together these used 15 vCPU-minutes."]}}